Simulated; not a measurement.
{"formula": "Ag2ScAlTe4", "space_group": "I-4", "property": "band gap under pressure", "method": {"name": "r²SCAN+rVV10, from cells of slightly less and more volume with the shape and atoms relaxed, at 0 K", "program": "dft", "known_error": "In our tests of r²SCAN on nine mostly stiff crystals without moments, the gap's dE/d ln V was on average 1.0 eV from the measured one and its dE/dP 7 meV per GPa, though a soft crystal's error per GPa can be many times that."}, "notes": ["The slopes leave out spin–orbit coupling, which can change them.", "The remaining notes are on the crystal's structure and ground state.", "r²SCAN+rVV10 puts Cu's and Ag's filled d levels too high, so such a compound's gap is typically 0.6 to 1.1 eV too narrow, and can close."], "caution": "Some of these results are doubtful; see the notes after them.", "structure": {"cell": {"a": 6.351, "c": 12.629}, "sites": [["Ag", "2a", 0, 0, 0], ["Ag", "2c", 0, 0.5, 0.25], ["Sc", "2b", 0, 0, 0.5], ["Al", "2d", 0, 0.5, 0.75], ["Te", "8g", 0.2386, 0.2623, 0.63]], "relaxed_in": "r²SCAN+rVV10", "starting_structure": "a calculated one from the Alexandria database"}, "values": {"gap_slope_with_pressure_meV_per_GPa": -1.2, "gap_slope_with_log_volume_eV": 0.06, "least_direct_gap_slope_with_log_volume_eV": -0.67, "hydrostatic_bulk_modulus_GPa": 46.9}, "ground_state": {"method": "r²SCAN+rVV10", "program": "dft", "energy_above_hull_meV_per_atom": 100, "band_gap_eV": 1.58, "band_gap_with_spin_orbit_eV": 1.51, "magnetic_order": "none"}, "notes_on_the_results": {"notes": ["With 2% less and more volume (steps of 0.02 in ln V), and the shape and atoms relaxed, the pressure changes by +0.98 and −0.89 GPa, which is a bulk modulus of 46.9 GPa. Each 1% of volume changes a by 0.38% and c by 0.24%.", "The r²SCAN+rVV10 gap changes by −2 meV when squeezed and by 0 meV when stretched, so dE/d ln V is 0.06 eV and dE/dP is −1.2 meV per GPa. The two sides differ, so that slope is rough.", "The least direct gap changes by +13 meV when squeezed and by −14 meV when stretched, so its dE/d ln V is −0.67 eV and its dE/dP is 14.2 meV per GPa.", "A slope of under 1 eV in the volume is within the method's error, so even its sign is unsure."]}, "run_times": {"this_property": ["r²SCAN+rVV10 relaxation in a fixed cell, 5 runs (8 atoms, 144 k-points): from 6 s (1 step) to 16 s (3 steps) on 16 vCPUs (AMD EPYC), summing to 61 s.", "r²SCAN+rVV10 single point with band energies, 3 runs (8 atoms, bands at 37 k-points): from 16 s (36 k-points) to 17 s (32 k-points) on 4 vCPUs (AMD EPYC), summing to 49 s.", "Together these used 20 vCPU-minutes."]}}